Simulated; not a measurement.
{"property": "adsorption energy", "adsorbate": "SiH2I2", "adsorbate_name": "diiodosilane", "adsorbate_formula": "H2I2Si", "surface": "Ru(0001), with a quarter layer of O in hcp hollows (2×2)", "series": ["Adsorption of the disubstituted silanes, SiH2X2, on Ru(0001), with a quarter layer of O in hcp hollows (2×2), changing the group X", "Adsorption of SiH2I2 on metals with adsorbed O, changing the metal, with its usual cover of O", "Adsorption of SiH2I2 on the metals, nitrides and oxides that meet in selective deposition, changing the surface", "Adsorption of SiH2I2 on Ru(0001), changing how the surface is ended"], "definition": "The energy of the slab with one adsorbate, less those of the relaxed clean slab and the free adsorbate, so that a negative one means binding. It has no zero-point, thermal or spin–orbit term.", "method": "Plane-wave PAW DFT, with a dipole correction and Gaussian smearing of 0.2 eV, extrapolated to none. r²SCAN+rVV10 relaxed the slabs at a cutoff of 570 eV with a shifted 2×2 mesh, and their energies are single points with a shifted 3×3 mesh. rev-vdW-DF2 and vdW-DF2 each relaxed the lowest structure and its references again, with no search of its own (so a looser form may be lower in it) and with the slab scaled to its own lattice, at 510 eV (570 for vdW-DF2). The free adsorbate is in a box, at Γ with 0.01 eV of smearing. The DFT code's cutoffs are the middle of a smooth edge, and its single points have its search for lower electronic states. The slab's runs have no spin.", "slab": "The slab was cut from the bulk crystal, with 4 atomic layers. The lowest 2 are held at the bulk's places. Its cell has 64 Ru and 4 O, and one adsorbate on one side, which is 0.99 per nm².", "search": "The learned potential PET-MAD with D3 and another learned potential proposed poses from 208 starts and 48 further moves. DFT took a few steps in 13 trials, and went on to relax 4. The search was for the whole molecule, and didn't look for its reactions, whose products may lie much lower. Starts were put in contact, so a barrier may lie between the gas and a structure here.", "known_errors": "This sort of face wasn't checked against measurements. On others r²SCAN+rVV10 mostly bound small adsorbates too strongly, with mean errors of 23% for atoms, radicals and CO on bare metals, 31% for other molecules there and 41% on bare conducting compounds. Against the RPA on its own structures, on Cu, Ru, Mo and TiN, r²SCAN+rVV10 bound molecules more strongly by 0.42 eV on average (44%, in 38 cases), and atoms and radicals by 0.45 eV (12%, in 17). rev-vdW-DF2 did so by 21% and 13%. In 70 random cases, two searches that were at least as thorough as this one differed by over 0.05 eV in five (by up to 1.2 eV, or about 50%), and in a sixth only one of them found a minimum with the molecule whole. So a lower structure is missed in a few per cent or more. In 25 cases, 1.3 to 2 times the area moved the energy by 0.02 eV on average (1%), and 0.19 at most. On ten metallic faces two more held layers moved CO's and O's energies by 0.06 eV on average (2%), and by 0.13 at most.", "adsorption_energy_eV": {"r²SCAN+rVV10": -1.38, "rev-vdW-DF2": -1.2, "vdW-DF2": null}, "why_null": {"vdW-DF2": "It didn't keep this form in that functional. It is split into H2ISi (bonded to the surface's O) and I (bonded to the surface's Ru). Within the adsorbate 1 I–Si bond opened."}, "agreement": "The 2 functionals agree on the sign. They span 0.18 eV, or 13% of r²SCAN+rVV10's value.", "lower_product_from_another_start": {"about": "So in r²SCAN+rVV10 the whole adsorbate is at best metastable. The barrier to this wasn't calculated and may be high, and other products may lie lower.", "binding": "It is split into HISi (bonded to the surface's O and Ru), H (bonded to the surface's Ru) and I (bonded to the surface's Ru). Within the adsorbate 1 Si–H and 1 I–Si bonds opened. Within the slab 2 Ru–O bonds opened.", "energy_from_the_same_zero_eV": {"r²SCAN+rVV10": -4.0, "rev-vdW-DF2": -3.68, "vdW-DF2": -2.21}}, "log10_of_the_desorption_rate_per_s": {"about": "Only an estimate, which takes the binding energy for the barrier. Its prefactor of 1e16 per second is assumed, and could be off by two or three powers of ten. Each 0.1 eV of error in the energy is about another, and r²SCAN+rVV10 mostly binds too strongly, so the true rate is probably higher, and may lie outside the range. A reaction may come first.", "150 °C": {"r²SCAN+rVV10": 0, "range_over_the_functionals": [0, 2]}, "300 °C": {"r²SCAN+rVV10": 4, "range_over_the_functionals": [4, 5]}}, "in_r²SCAN+rVV10": {"geometry": {"about": "A bond here is a distance within 0.4 Å of the sum of two covalent radii, or 0.3 Å with H.", "binding": "1 of its I is bonded to 1 Ru of the surface; its Si is bonded to 1 O of the surface.", "bonds_to_the_surface": {"adsorbate I (which had bonds to 1 Si) to surface Ru": {"ang": [2.68], "bond_index_ICOBI": [0.43]}, "adsorbate Si (which had bonds to 2 H and 2 I) to surface O (which had bonds to 3 Ru)": {"ang": [1.81], "bond_index_ICOBI": [0.5]}}, "height_of_its_lowest_I_over_the_outermost_O_ang": 1.44, "its_most_changed_bonds_free_and_adsorbed_ang": {"I–Si": [[2.435, 2.753], [2.435, 2.563]], "Si–H": [[1.475, 1.483], [1.475, 1.482]]}, "largest_move_in_the_slab_but_for_H_ang": {"O": 0.16}, "shortest_distance_to_its_periodic_images_ang": 7.22}, "parts_of_the_energy_eV": {"straining_the_slab": 0.22, "straining_the_adsorbate": 1.38, "joining_the_two_in_those_shapes": -2.98}, "rVV10's_term_within_the_whole_eV": -0.53, "bader_charges_e": {"net_on_the_adsorbate's_atoms": 0.41, "at_its_closest_bonds_before_and_after": {"adsorbate I (which had bonds to 1 Si)": [-0.59, -0.25], "surface Ru": [-0.01, 0.0], "adsorbate Si (which had bonds to 2 H and 2 I)": [2.51, 2.52], "surface O (which had bonds to 3 Ru)": [-0.93, -1.28]}}, "dipole_of_the_free_adsorbate_debye": 0.78, "work_function_clean_and_covered_eV": [5.29, 5.85], "d_band_centre_of_the_clean_site_from_the_fermi_level_eV": {"Ru": -1.64}, "vibrations": {"about": "Harmonic and unscaled. The slab is fixed but for atoms bonded to the adsorbate (unless 6.5 or more times as heavy as their partner), so some modes are partly the slab's. The zero-point change is with all of it fixed. The adsorbed list has only modes with over 12% of their kinetic energy on the adsorbate, so it may lack the I–Ru and Si–O stretching against the surface, in which mostly the slab's lighter atom moves. Modes against the surface are rough, and those under 100 cm⁻¹ aren't listed.", "free_per_cm": [2261, 2242, 929, 792, 664, 497, 395, 326], "adsorbed_per_cm": [2210, 2170, 956, 916, 751, 521, 448, 333, 306, 150, 121], "change_of_zero_point_energy_on_adsorption_eV": 0.01}, "other_relaxed_structures": [{"binding": "1 of its I is bonded to 1 Ru of the surface.", "closest_bonds": ["adsorbate I (which had bonds to 1 Si) to surface Ru, 2.75 Å"], "energy_from_the_same_zero_eV": -1.27}], "structure": {"about": "In Å, from the slab's nearest atom, with z along the outward normal.", "cell_ang": [[10.788, 0.0, 0.0], [-5.394, 9.343, 0.0], [0.0, 0.0, 28.0]], "adsorbate": ["Si -0.06 0.03 1.81", "H 1.21 0.80 1.87", "H -0.09 -1.45 1.87", "I -2.40 1.39 1.32", "I -0.65 0.38 4.28"], "nearest_atoms_of_the_slab": ["O 0.00 0.00 0.00", "Ru -2.65 1.53 -1.35", "Ru -1.40 -0.85 -1.31", "Ru 0.04 1.63 -1.31", "Ru 1.44 -0.83 -1.28", "O -2.66 4.68 -0.17", "O -5.38 -0.03 -0.17", "Ru 2.71 1.54 -1.38", "Ru 0.02 -3.11 -1.38", "Ru -1.24 3.84 -1.28", "Ru -3.95 -0.85 -1.28"]}}, "as_the_other_functionals_relaxed_it": {"rev-vdW-DF2": {"lattice_longer_by_percent": 0.5, "bond_from_its_I_to_Ru_ang": 2.69}}, "orbital_levels_from_the_vacuum_eV": {"about": "An empty level within 1.2 eV of the vacuum is left out.", "r²SCAN+rVV10": {"free_adsorbate": {"highest_filled": -6.93, "lowest_empty": -2.03}}}, "runs_below": "They are those on the slab with its adsorbate, and any that ran out of memory. The references' had like inputs, and are left out with their warnings. The first steps were stopped after six on purpose, which the DFT code can call a failure.", "run_times": ["relaxations with a learned potential, and not DFT (73 atoms): 15 s on one shared H100.", "search for poses with the learned potential PET-MAD-S 1.6.0 and D3 (73 atoms): 725 s on 16 vCPUs (Intel Xeon).", "r²SCAN+rVV10 first steps from several poses in the DFT code, 4 runs (73 atoms): 413 to 2,578 s each on 8 vCPUs (AMD EPYC, Intel Xeon).", "r²SCAN+rVV10 relaxation, 2 runs (73 atoms): 235 to 2,152 s each on 8 vCPUs (AMD EPYC, Intel Xeon).", "r²SCAN+rVV10 forces at displaced structures, for vibrations, in the DFT code (73 atoms): 9,196 s on 8 vCPUs (Intel Xeon).", "r²SCAN+rVV10 single point, 3 runs (73 atoms): 299 to 1,138 s each on 8 vCPUs (AMD EPYC, Intel Xeon).", "rev-vdW-DF2 relaxation, 2 runs (73 atoms): 155 to 158 s each on 8 vCPUs (AMD EPYC).", "rev-vdW-DF2 single point, 2 runs (73 atoms): 92 to 181 s each on 8 vCPUs (AMD EPYC, Intel Xeon).", "vdW-DF2 relaxation, 2 runs (73 atoms): 152 to 1,212 s each on 8 vCPUs (AMD EPYC, Intel Xeon).", "vdW-DF2 single point, 2 runs (73 atoms): 114 to 133 s each on 8 vCPUs (AMD EPYC)."]}